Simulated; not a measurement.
{"formula": "Ba4Ag3Al", "space_group": "Pmm2", "property": "Bader charges", "method": {"name": "r²SCAN, with Bader's analysis of the density", "program": "our DFT code", "known_error": "In our tests on over 100 crystals, our DFT code's and VASP's mean charges of an element differed by 0.01 e in the median, and by about 0.3 e at most, in perchlorates, where our DFT code's match a calculation with all the electrons."}, "notes": ["Sites are numbered by element in the order of the structure's list, and are given only where an element's atoms differ by 0.05 e or more.", "A Bader charge is not an oxidation state: in a salt it's usually smaller, and in an alloy it also counts how the atoms share the space.", "Our own script averages the atoms' charges, and gives any maximum of the density on a bond between two like atoms of a non-metal or metalloid to those atoms.", "Electrons between the atoms, as in an electride, count as an atom's unless the density has a maximum there."], "values": {"mean_charges_e": {"Ba": 1.08, "Ag": -1.18, "Al": -0.77}, "charges_of_unlike_sites_e": {"Ag1": -1.08, "Ag2": -1.09, "Ag3": -1.39}, "mean_basin_volumes_Å3": {"Ba": 34.7, "Ag": 39.4, "Al": 38.1}}, "structure": {"cell": {"a": 4.807, "b": 4.952, "c": 12.399}, "sites": [["Ba", "1a", 0, 0, 0], ["Ba", "1b", 0, 0.5, 0.286], ["Ba", "1c", 0.5, 0, 0.5053], ["Ba", "1d", 0.5, 0.5, 0.782], ["Ag", "1a", 0, 0, 0.7039], ["Ag", "1b", 0, 0.5, 0.579], ["Ag", "1c", 0.5, 0, 0.1912], ["Al", "1d", 0.5, 0.5, 0.0869]], "relaxed_in": "r²SCAN", "starting_structure": "a calculated one from the Alexandria database"}, "ground_state": {"method": "r²SCAN", "program": "our DFT code", "energy_above_hull_meV_per_atom": 43, "magnetic_order": "none"}, "run_times": {"this_property": ["Our DFT code, r²SCAN single point with Bader charges (8 atoms, 294 k-points): 45 s on 4 vCPUs (AMD EPYC)."]}}